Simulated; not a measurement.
{"formula": "USnS4", "space_group": "C2/m", "property": "effective masses", "method": {"name": "r²SCAN+rVV10 without spin–orbit coupling or phonons, as the bare bands' conductivity masses, averaged over each edge's carriers at 300 K", "program": "The DFT code and BoltzTraP2 26.3.1"}, "notes": ["The layers lie in the bc plane.", "A carrier's mass is the harmonic mean over directions.", "The distance to the next band is the least at one k-point, among the states within 0.1 eV of the edge.", "Values are capped at 50 mₑ. A heavier mass is only rough, and the interpolation's noise can make it far too light.", "In reality an actinide's 5f bands are much changed by spin–orbit coupling and by correlation, which are left out, so the figures for any edge that is made of them are only a rough guide.", "Coordinates of k are in the reciprocal axes of the conventional cell.", "The remaining notes are on the crystal's structure and ground state.", "With spin–orbit coupling a gap in r²SCAN+rVV10 is usually too narrow, so it needn't be nearer the real one than the gap without."], "caution": "Some of these results are doubtful; see the notes after them.", "structure": {"cell": {"a": 13.226, "b": 3.996, "c": 6.954, "beta": 121.94}, "sites": [["U", "2a", 0, 0, 0], ["Sn", "2d", 0, 0.5, 0.5], ["S", "4i", 0.1209, 0, 0.8243], ["S", "4i", 0.3781, 0, 0.7325]], "relaxed_in": "r²SCAN+rVV10", "starting_structure": "a calculated one from the Alexandria database"}, "values": {"electron_mass_mₑ": 3.9, "electron_masses_by_direction_mₑ": {"along b": 1.6, "at 24° from the normal to the ab plane": 8.2, "at 5° from [10−1]": "over 50"}, "electron_mass_within_layers_mₑ": 2.9, "electron_density_of_states_mass_mₑ": 9.4, "effective_density_of_conduction_states_at_300_K_per_cm3": 7.2e+20, "conduction_bottom_at": "zone-boundary point k = (0.5, 0.5, −0.5)", "distance_to_the_next_conduction_band_eV": 0.0, "hole_mass_mₑ": 1.7, "hole_masses_by_direction_mₑ": {"at 8° from c": 0.97, "along b": 1.5, "at 8° from the normal to the bc plane": 9.1}, "hole_mass_within_layers_mₑ": 1.2, "hole_density_of_states_mass_mₑ": 2.4, "effective_density_of_valence_states_at_300_K_per_cm3": 9.2e+19, "valence_top_at": "zone-boundary point k = (0, 0, 0.5)", "distance_to_the_next_valence_band_eV": 0.97}, "ground_state": {"method": "r²SCAN+rVV10", "program": "dft", "energy_above_hull_meV_per_atom": 216, "magnetic_order": "none"}, "notes_on_the_results": {"notes": ["Electrons, whose edge lies at the zone-boundary point k = (0.5, 0.5, −0.5): 1.57 mₑ along b, 8.15 at 24° from the normal to the ab plane and 87 at 5° from [10−1], with a harmonic mean of 3.89. Within the layers the mass runs from 1.57 mₑ along b to 21.5 along c, with a harmonic mean of 2.93. Their density-of-states mass, with all bands and valleys, is 9.35 mₑ. At the edge's own wavevector, the next band lies 0.09 eV higher. Among the states within 0.1 eV of the edge, that vertical distance falls to zero.", "HSE06 puts the conduction bottom at zone-boundary point k = (0.5, 0.5, 0), so the electrons' masses may differ from these.", "The gap of these bands, 0.24 eV, is well under HSE06's with spin–orbit coupling, 0.56, so their edges may be other states than the real ones, or have other shapes.", "The remaining notes are on the crystal's structure and ground state.", "In r²SCAN+rVV10, a gap as narrow as this crystal's is often half the real one, or less.", "Spin–orbit coupling takes the ground state's density of states at the Fermi level from 0.00 to 0.36 per eV per atom."], "on_the_method": {"known_error": "We have no test on bands as narrow as its electrons', whose masses depend strongly on the functional, and whose real carriers often hop as small polarons."}}, "run_times": {"this_property": ["r²SCAN+rVV10 single point with band energies (6 atoms, 135 k-points, bands at 112 k-points): 21 s on 4 vCPUs (Intel Xeon).", "r²SCAN+rVV10 single point with band energies, 4 runs (6 atoms, 135 k-points): from 6 s (bands at 258 k-points) to 14 s (bands at 320 k-points) on 16 vCPUs, summing to 39 s.", "BoltzTraP2, band interpolation and Boltzmann transport (6 atoms, 5 bands, 636 irreducible k-points): 7 s on 4 vCPUs (Intel Xeon).", "Together these used 12 vCPU-minutes."]}}